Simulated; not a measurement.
{"formula": "FeAl5", "space_group": "I4/mcm", "property": "magnetocrystalline anisotropy and orbital moments", "method": {"name": "r²SCAN with spin–orbit coupling, in the projected form, by second variation, summed by tetrahedra", "program": "dft", "known_error": "On 20 ferromagnetic metals in our tests, given their measured structures and orders, it had the measured easy direction for 16 and the anisotropy constant within a factor of two for 10, but another order can reverse its sign. r²SCAN has no unique form for spins that can tilt. On 60 random magnets with small cells, in the DFT code but with smearing, older PAW data and coarser k-meshes, the spin–orbit part in its multicollinear form, which we trust less, differed from the projected form's by a median of 21%, and had the other sign for 6. In the projected form, second variation came within 10% of self-consistent runs for 56 of the 58 of those that had both."}, "notes": ["In the calculated order, spins are opposed in all of the Fe–Fe pairs at 4.44 Å and in none at 4.77 Å. The real crystal's pattern can be another.", "The anisotropy is for 0 K, and includes the dipolar energy. We haven't tested the orbital moments against measurements.", "The remaining notes are on the crystal's structure and ground state.", "r²SCAN puts the magnetic metals Cr, Fe and Co too low in energy beside many of their compounds, so one that has been made can seem unstable, most of all where that element is among its competing phases.", "r²SCAN can give a metal moments that are too large, or that the real one lacks, and can choose the wrong order."], "values": {"anisotropy_constant_MJ_per_m3": 0.024, "anisotropy_energy_meV_per_magnetic_atom": 0.014, "easy_axis": "c", "direction_is_clear_of_the_k_point_error": true, "orbital_moments_μB": {"spins along c": {"Fe": 0.035}, "spins along a": {"Fe": 0.042}}}, "structure": {"cell": {"a": 6.279, "c": 9.54}, "sites": [["Fe", "4a", 0, 0, 0.25], ["Al", "4c", 0, 0, 0], ["Al", "16l", 0.1557, 0.6557, 0.148]], "relaxed_in": "r²SCAN", "starting_structure": "a calculated one from the Alexandria database"}, "ground_state": {"method": "r²SCAN", "program": "dft", "energy_above_hull_meV_per_atom": 53, "magnetic_order": "antiferromagnetic"}, "notes_on_the_results": {"notes": ["Spin–orbit coupling is added to the collinear state by second variation. In r²SCAN the spin moments within atomic spheres are Fe ±1.30 μB.", "The easy axis is c. Spins at right angles to it, along a, cost 0.0143 meV per magnetic atom more, so K = 0.0243 MJ/m³, to within about 0.0049 from the k-points and how they are summed.", "In meV per magnetic atom, the energy along a less that along c is made of +0.0110 from spin–orbit coupling in second variation with smearing, +0.0012 from removing the smearing and +0.0021 from the dipolar fields between the atoms (without a sample's shape). Half the change in each element's spin–orbit energy is Fe +0.0035, Al +0.0065. That splits what two elements cause together equally between them, and would add up to the first part if second order were exact.", "Orbital moments are means over a site's atoms, projected on orthogonalised (Löwdin) atomic orbitals, in second variation, and positive where parallel to the atom's spin.", "The dipolar part is summed over the spin density of the run without spin–orbit coupling. It leaves out each atom's field on itself, taking an atom to be all the points that lie nearest to it. With touching spheres as the atoms, it would be +0.0020 meV per magnetic atom, in place of +0.0021.", "In its projected form, r²SCAN sees the spin density only along the direction that is being tested, so a tilt of the spins away from that direction has no exchange field.", "The finest k-mesh has 864 points. The directions' energies are summed on it by tetrahedra, which have no smearing but converge more slowly with the k-mesh. The density, the spin and orbital moments and the elements' shares have a Gaussian smearing of 0.1 eV. The PAW data and the cutoff, of 561 eV, are the defaults of the DFT code."]}, "run_times": {"this_property": ["r²SCAN single point (24 atoms, 108 k-points, spin-polarised): 30 s on 4 vCPUs (Intel Xeon).", "NumPy and SciPy, dipolar sum over the spin density: 15 s on 4 vCPUs (Intel Xeon).", "r²SCAN single point with force-theorem magnetic anisotropy, continued from the converged state (24 atoms, 108 k-points, 864-point k-mesh for the non-self-consistent bands, spin-polarised): 5.3 min on 4 vCPUs (Intel Xeon).", "Together these used 24 vCPU-minutes."]}}